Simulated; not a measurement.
{"series": "The hops that limit the travel of guests with a vacancy of Al in zinc-blende AlAs, at the charge -4", "what_changes": "the guest", "about": "These values are gathered from the members' own records, and the series may have further members that aren't given here. A pair of members is compared in the methods that have both. The methods disagree on it if two put it in opposite orders, each by more than any stated margin, and it's otherwise too close to tell if one is within that margin. Signs are counted likewise. A percentage is null where the mean size is within the margin. Agreement between methods doesn't show that they're right.", "quantities": [{"quantity": "the migration volume, in Å³", "methods_and_checks": ["Plane-wave PAW DFT, from supercells' stresses, with each method on its own lattice. This kind missed its check against measurements. The main methods missed five measured migration volumes, all small, by 93% of their mean size on average. Only one was in a host with a gap, germanium, where r²SCAN has the right sign but over twice the size. No saddle's anisotropy was checked. A migration volume can depend on the supercell's size, mostly in oxides and Ge. In r²SCAN a larger supercell changed 13 of 77 migration volumes by over 10% and 0.5 Å³, with a median of 19% among those. Ten of them were among the 32 in oxides, and two among the five in Ge."], "members": [{"member": "Be on a site of Al paired with a vacancy of Al", "note": "The atom that moves most is Be. The guest and the vacancy have formal charges of one sign, so the pair may not stay together. In the search this pair lay above its separated parts at every Fermi level, so it isn't bound, and would last only while they can't move.", "r²SCAN": 3.5, "HSE06": 2.2, "DD-r²SCAN": 3.4}, {"member": "Zn on a site of Al paired with a vacancy of Al", "note": "The atom that moves most is Al. The guest and the vacancy have formal charges of one sign, so the pair may not stay together.", "r²SCAN": -1.0, "HSE06": -0.9, "PBEsol": 0.6}], "agreement": {"margin": 0.7, "all methods": {"on_each_member's_sign": {"agree": 1, "disagree": 0, "too_close_to_tell": 1}, "on_each_pair's_order": {"agree": 1, "disagree": 0}}, "HSE06 against r²SCAN": {"on_each_member's_sign": {"agree": 2, "disagree": 0}, "on_each_pair's_order": {"agree": 1, "disagree": 0}, "mean_difference": -0.6, "mean_absolute_difference_as_percent_of_the_mean_size": 31.1, "mean_absolute_difference_in_changes_between_members_as_percent_of_their_mean_size": 31.1}}}]}